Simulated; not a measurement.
{"formula": "CuMnVO4", "space_group": "Cmcm", "property": "Bader charges", "method": {"name": "r²SCAN+U (U = 1.7 eV on Mn and 1 eV on V), with Bader's analysis of the density", "program": "our DFT code", "known_error": "In our tests on over 100 crystals, our DFT code's and VASP's mean charges of an element differed by 0.01 e in the median, and by about 0.3 e at most, in perchlorates, where our DFT code's match a calculation with all the electrons."}, "notes": ["Sites are numbered by element in the order of the structure's list, and are given only where an element's atoms differ by 0.05 e or more.", "A Bader charge is not an oxidation state: in a salt it's usually smaller, and in an alloy it also counts how the atoms share the space.", "Our own script averages the atoms' charges, and gives any maximum of the density on a bond between two like atoms of a non-metal or metalloid to those atoms.", "The remaining notes are on the crystal's structure and ground state.", "r²SCAN binds monovalent Cu in oxides too weakly against divalent Cu and the metal, by about 0.1 eV for each Cu atom in our test against measurement. So it makes Cu₂O unstable against CuO and Cu, though the real one is stable.", "In our tests on oxides of divalent Mn or Ni, the gap in r²SCAN with a U was mostly too narrow, by up to 1.8 eV.", "r²SCAN+U can choose the wrong magnetic order, or give one to a crystal that really has none."], "structure": {"cell": {"a": 5.823, "b": 8.725, "c": 6.372}, "sites": [["Cu", "4c", 0, 0.3203, 0.25], ["Mn", "4a", 0, 0, 0], ["V", "4c", 0, 0.6394, 0.25], ["O", "8f", 0, 0.247, 0.5316], ["O", "8g", 0.2447, 0.5204, 0.25]], "relaxed_in": "r²SCAN+U (U = 1.7 eV on Mn and 1 eV on V)", "starting_structure": "a measured one from the Crystallography Open Database"}, "values": {"mean_charges_e": {"Cu": 0.82, "Mn": 1.62, "V": 2.22, "O": -1.16}, "charges_of_unlike_sites_e": {"O1": -1.11, "O2": -1.22}, "mean_basin_volumes_Å3": {"Cu": 12.1, "Mn": 9.6, "V": 7.5, "O": 12.9}}, "ground_state": {"method": "r²SCAN+U", "program": "our DFT code", "energy_above_hull_meV_per_atom": 25, "magnetic_order": "antiferromagnetic"}, "run_times": {"this_property": ["Our DFT code, r²SCAN+U single point with Bader charges (28 atoms, 120 k-points, spin-polarised): 36 s on 16 vCPUs (AMD EPYC)."]}}